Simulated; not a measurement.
{"formula": "C8H20Cu3N2O14P4", "space_group": "P-1", "property": "refractive index and optical absorption", "method": {"name": "r²SCAN+rVV10 by independent particles, moved to HSE06's gap, without excitons, local fields, phonons or spin–orbit coupling", "program": "dft", "known_error": "We have no test on magnets, and in our tests on 54 other crystals with direct gaps over 1.2 eV, it missed the refractive index measured below the gap by 3% on average."}, "notes": ["The onsets share the error of HSE06's gap. In our tests on nine magnetic oxides of copper, HSE06's gap was always wider than the measured one, by 1.4 eV on average.", "Coordinates of k are in the reciprocal axes of the conventional cell.", "The remaining notes are on the crystal's structure and ground state.", "r²SCAN binds monovalent Cu in oxides too weakly against divalent Cu and the metal, by about 0.1 eV for each Cu atom in our test against measurement. So it makes Cu₂O unstable against CuO and Cu, though the real one is stable.", "Without a U, the gap in r²SCAN+rVV10 of a compound with moments on an open d shell can be several times too narrow.", "r²SCAN+rVV10 can choose the wrong magnetic order, or give one to a crystal that really has none."], "caution": "Some of these results are doubtful; see the notes after them.", "structure": {"cell": {"a": 6.958, "b": 8.062, "c": 9.111, "alpha": 112.83, "beta": 90.88, "gamma": 93.3}, "sites": [["N", "2i", 0.3491, 0.6151, 0.0722], ["H", "2i", 0.1697, 0.4236, 0.8889], ["H", "2i", 0.1924, 0.4357, 0.582], ["H", "2i", 0.2707, 0.7258, 0.0811], ["H", "2i", 0.2958, 0.572, 0.159], ["H", "2i", 0.3568, 0.5359, 0.8253], ["H", "2i", 0.4006, 0.2495, 0.965], ["H", "2i", 0.4333, 0.2219, 0.7636], ["H", "2i", 0.4808, 0.1776, 0.2142], ["H", "2i", 0.4662, 0.839, 0.6016], ["H", "2i", 0.5217, 0.3772, 0.3895], ["Cu", "1a", 0, 0, 0], ["Cu", "2i", 0.1467, 0.7667, 0.5001], ["C", "2i", 0.2473, 0.2333, 0.3789], ["C", "2i", 0.321, 0.4727, 0.9087], ["C", "2i", 0.4448, 0.3178, 0.8871], ["C", "2i", 0.4593, 0.2385, 0.3422], ["P", "2i", 0.1037, 0.3521, 0.2843], ["P", "2i", 0.1422, 1, 0.3042], ["O", "2i", 0.0719, 0.9893, 0.6626], ["O", "2i", 0.1011, 0.2495, 0.1041], ["O", "2i", 0.0964, 0.6405, 0.6443], ["O", "2i", 0.1739, 0.9221, 0.1228], ["O", "2i", 0.2018, 0.5413, 0.3257], ["O", "2i", 0.221, 0.3079, 0.5477], ["O", "2i", 0.2544, 0.8928, 0.3776]], "relaxed_in": "r²SCAN+rVV10", "starting_structure": "a measured one from the Crystallography Open Database"}, "values": {"refractive_index_at_long_wavelengths": 1.64, "electronic_permittivity": 2.69, "refractive_index_at_589_nm": 1.66, "refractive_index_at_589_nm_by_polarisation": {"nearly perpendicular to the bc plane": 1.61, "at 6° from c": 1.67, "at 29° from b": 1.69}, "birefringence_at_long_wavelengths": 0.067, "birefringence_at_589_nm": 0.079, "abbe_number": 41, "onset_of_direct_absorption_at_1_per_μm_eV": 4.11, "onset_above_band_gap_eV": 0.09, "onset_of_direct_absorption_at_10_per_μm_eV": 4.18, "direct_absorption_at_589_nm_per_μm": 0, "efficiency_of_an_ideal_solar_cell_0.5_μm_thick_by_direct_absorption_percent": 0.0}, "ground_state": {"method": "r²SCAN+rVV10", "program": "dft", "energy_above_hull_meV_per_atom": 164, "magnetic_order": "ferrimagnetic", "kind_of_order_is_decided_in_this_method": false}, "notes_on_the_results": {"notes": ["Every transition is moved up by 2.30 eV, which makes the least direct gap 4.11 eV, as in HSE06. The band gap in HSE06 is 4.02 eV, and without phonons nothing is absorbed between the two.", "The transition across r²SCAN+rVV10's least direct gap, at the zone-boundary point k = (0.5, −0.5, 0), is forbidden or nearly so: its Kane energy 2|p|²/m is under 0.01 eV. No transition at that point up to 3.0 eV higher has a mean Kane energy of 1 eV. But absorption is strong just above that gap, so the transition across the least direct gap doesn't describe the edge.", "Some polarisation reaches 1 per μm at 4.11 eV, and at 4.47 eV all of them do, a spread of 0.36 eV. The first polarisation lies at 46° from b and the last at 15° from a, 86° apart.", "Up to 11 eV, the mean ε₂, smoothed, has peaks of 0.69 at 4.5 eV, 0.65 at 5.0 eV, 0.49 at 5.7 eV and 0.69 at 6.8 eV.", "The shift exceeds the gap that it corrects, so the strength of the absorption near the edge is uncertain. Where that absorption is strong, the index is uncertain too, even at long wavelengths. In a magnet one shift for all transitions is crude, and those within an ion's own shell, which colour many such crystals, are missing. Local fields would lower the index and the absorption most for light polarised perpendicular to its layers. In our tests on four layered semiconductors, that index less the one within the layers was 0.2 to 0.6 too high, so a large birefringence may be half the real one, and a small one many times too small or of the wrong sign.", "The remaining notes are on the crystal's structure and ground state.", "The magnetic order is undecided, since the lowest states are too close to rank with confidence."]}, "run_times": {"this_property": ["HSE06 single point with band energies (51 atoms, 18 k-points, bands at 9 k-points, spin-polarised): 2.1 min on 16 vCPUs (AMD EPYC).", "r²SCAN+rVV10 single point with independent-particle optics, 2 runs (51 atoms, 96 k-points, spin-polarised): 2.4 min (1 k-point for the optics, 65 empty bands) and 19 min (118 empty bands) on 16 vCPUs (AMD EPYC).", "Together these used 6.2 vCPU-hours."]}}